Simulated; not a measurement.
{"formula": "CrP3O9", "space_group": "Cc", "property": "Bader charges", "method": {"name": "r²SCAN+U (U = 1 eV on Cr), with Bader's analysis of the density", "program": "our DFT code", "known_error": "In our tests on over 100 crystals, our DFT code's and VASP's mean charges of an element differed by 0.01 e in the median, and by about 0.3 e at most, in perchlorates, where our DFT code's match a calculation with all the electrons."}, "notes": ["Sites are numbered by element in the order of the structure's list, and are given only where an element's atoms differ by 0.05 e or more.", "A Bader charge is not an oxidation state: in a salt it's usually smaller, and in an alloy it also counts how the atoms share the space.", "Our own script averages the atoms' charges, and gives any maximum of the density on a bond between two like atoms of a non-metal or metalloid to those atoms.", "The remaining notes are on the crystal's structure and ground state.", "In our tests on oxides, the gap in r²SCAN with a U missed measured ones by 0.5 eV on average, and was about as often too wide as too narrow.", "r²SCAN+U can choose the wrong magnetic order, or give one to a crystal that really has none."], "caution": "The crystal's structure or ground state is in some doubt; see the notes after the results.", "values": {"mean_charges_e": {"Cr": 2.04, "P": 3.91, "O": -1.53}, "charges_of_unlike_sites_e": {"O1": -1.48, "O2": -1.49, "O3": -1.49, "O4": -1.49, "O5": -1.49, "O6": -1.5, "O7": -1.5, "O8": -1.49, "O9": -1.61, "O10": -1.5, "O11": -1.6, "O12": -1.61, "O13": -1.61, "O14": -1.61, "O15": -1.6, "O16": -1.6, "O17": -1.6, "O18": -1.61, "O19": -1.49, "O20": -1.49, "O21": -1.49, "O22": -1.48, "O23": -1.5, "O24": -1.49, "O25": -1.49, "O26": -1.49, "O27": -1.48}, "mean_basin_volumes_Å3": {"Cr": 7.6, "P": 2.8, "O": 15.4}}, "structure": {"cell": {"a": 13.08, "b": 19.025, "c": 9.369, "beta": 126.97}, "sites": [["Cr", "4a", 0, 0.0794, 0], ["Cr", "4a", 0.0024, 0.4113, 0.0038], ["Cr", "4a", 0.4802, 0.2557, 0.9676], ["P", "4a", 0.1258, 0.1956, 0.3032], ["P", "4a", 0.128, 0.1362, 0.8104], ["P", "4a", 0.1434, 0.4735, 0.8365], ["P", "4a", 0.2245, 0.3537, 0.7101], ["P", "4a", 0.2514, 0.3149, 0.2553], ["P", "4a", 0.266, 0.9814, 0.2751], ["P", "4a", 0.3494, 0.1377, 0.6566], ["P", "4a", 0.3534, 0.1979, 0.1559], ["P", "4a", 0.3663, 0.4684, 0.6804], ["O", "4a", 0.0125, 0.2113, 0.299], ["O", "4a", 0.0252, 0.1098, 0.8206], ["O", "4a", 0.0451, 0.4658, 0.8678], ["O", "4a", 0.088, 0.1694, 0.6402], ["O", "4a", 0.0974, 0.1635, 0.1375], ["O", "4a", 0.1281, 0.3068, 0.5621], ["O", "4a", 0.1268, 0.4677, 0.2195], ["O", "4a", 0.1338, 0.3385, 0.0795], ["O", "4a", 0.1512, 0.4013, 0.7602], ["O", "4a", 0.1546, 0.0188, 0.1193], ["O", "4a", 0.2151, 0.2625, 0.3522], ["O", "4a", 0.2166, 0.1445, 0.4654], ["O", "4a", 0.2171, 0.1898, 0.9687], ["O", "4a", 0.2257, 0.0747, 0.8582], ["O", "4a", 0.2678, 0.4057, 0.6216], ["O", "4a", 0.2816, 0.4767, 0.0234], ["O", "4a", 0.3332, 0.0616, 0.7076], ["O", "4a", 0.3356, 0.2704, 0.2199], ["O", "4a", 0.3375, 0.3224, 0.8779], ["O", "4a", 0.3386, 0.3685, 0.3894], ["O", "4a", 0.3572, 0.1892, 0.7827], ["O", "4a", 0.3676, 0.0222, 0.435], ["O", "4a", 0.3749, 0.1412, 0.2804], ["O", "4a", 0.3999, 0.4976, 0.8514], ["O", "4a", 0.455, 0.2096, 0.1322], ["O", "4a", 0.4567, 0.1388, 0.6421], ["O", "4a", 0.4769, 0.4473, 0.6819]], "relaxed_in": "r²SCAN+U (U = 1 eV on Cr)", "starting_structure": "a measured one from the Crystallography Open Database"}, "ground_state": {"method": "r²SCAN+U", "program": "our DFT code", "energy_above_hull_meV_per_atom": 0, "magnetic_order": "ferromagnetic", "kind_of_order_is_decided_in_this_method": false}, "notes_on_the_results": {"notes": ["The remaining notes are on the crystal's structure and ground state.", "The magnetic order is undecided, since the lowest states are too close to rank with confidence.", "The gap depends on the order: in r²SCAN+U and on the same k-points, another state, with opposed spins and no net moment, has a gap that is 0.13 eV wider."]}, "run_times": {"this_property": ["Our DFT code, r²SCAN+U single point with Bader charges (78 atoms, 48 k-points, spin-polarised): 6.6 min on 16 vCPUs (AMD EPYC)."]}}